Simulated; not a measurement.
{"formula": "Nb3Al3C", "space_group": "Fd-3m", "property": "phonon-limited electrical resistivity", "method": {"name": "Harmonic phonons and their coupling to the electrons by linear response in r²SCAN, without spin–orbit coupling, and then the Boltzmann equation, whose result our own script scales to the converged plasma energy", "program": "dft", "known_error": "In our tests it gave 0.35 to 1.6 times the measured resistivities of 37 compounds, and typically 0.85 times."}, "notes": ["The mesh of phonons stands for a supercell 12 Å wide. The electrons' smearing of 0.4 eV, with which the phonons were calculated, can hide a weak charge-density wave. For the sums over the Fermi surface, the phonons and their coupling were interpolated onto a much denser mesh.", "The wire is a square one along an edge of the cubic cell, whose walls scatter every electron diffusely. Wires in other directions may differ: in our two tests on cubic metals, they gave up to 7% more in NiAl, and about twice as much in ReO₃.", "In our tests on 20 superconductors, λ in r²SCAN was typically 1.5 times the value inferred from experiment."], "values": {"resistivity_300K_microohm_cm": 76, "resistivity_rise_300K_percent_per_K": 0.39, "resistivity_77K_microohm_cm": 9.4, "resistivity_of_8nm_wire_along_best_of_three_axes_300K_microohm_cm": 98, "current_weighted_mean_free_path_300K_nm": 3.5, "drude_lifetime_300K_fs": 8.9, "electronic_thermal_conductivity_by_wiedemann_franz_300K_W_per_m_K": 9.6, "plasma_energy_eV": 2.7, "root_mean_square_fermi_speed_1e6_m_per_s": 0.31, "states_of_both_spins_at_fermi_level_per_eV_per_atom": 0.41, "electron_phonon_coupling_lambda": 0.53, "transport_electron_phonon_coupling": 0.51, "phonon_energy_below_which_half_of_the_transport_coupling_lies_meV": 20, "phonon_energy_below_which_half_of_the_resistivity_at_77K_lies_meV": 19}, "structure": {"origin_choice": 2, "cell": {"a": 11.798}, "sites": [["Nb", "48f", 0.4347, 0.125, 0.125], ["Al", "16c", 0, 0, 0], ["Al", "32e", 0.2124, 0.2124, 0.2124], ["C", "16d", 0.5, 0.5, 0.5]], "relaxed_in": "r²SCAN", "starting_structure": "a calculated one from the Alexandria database"}, "ground_state": {"method": "r²SCAN", "program": "dft", "energy_above_hull_meV_per_atom": 36, "magnetic_order": "none"}, "notes_on_the_results": {"notes": ["In μΩ cm, the resistivity is 1207 times the transport coupling, λ_tr, over the square of the plasma energy in eV, times 0.92 for how fully 300 K excites the phonons, and times 0.96 for the rest: the current favours the states that scatter least, and the bands change within kT of the Fermi level. The rise with temperature and the value at 77 K are by Ziman's formula, which at 77 K lay 10 to 80% above the full Boltzmann equation in our tests.", "The mean free path isn't scaled to the converged plasma energy, and its convergence with the mesh for the Fermi surface wasn't checked. With an eighth of the points on the mesh for the Fermi surface, the resistivity comes out 1% higher, and the wire's differs by 1%. The full mesh's density of states is within 3% of the converged one. The phonons' own mesh wasn't refined. At q = (0.5, 0.5, 0.5) in the reciprocal axes of the cell that is given, where a distortion would double the primitive cell, the phonons are merely interpolated, so an instability there could be missed."]}, "run_times": {"this_property": ["r²SCAN single point, 2 runs (28 atoms): 8 s (3×3×3 k-mesh) and 15 s (6×6×6 k-mesh) on 4 vCPUs (AMD EPYC).", "r²SCAN relaxation (28 atoms, 5×5×5 k-mesh, 2 steps): 8 s on 16 vCPUs (Intel Xeon).", "r²SCAN DFPT electron–phonon coupling with its ground state, Boltzmann resistivity and Eliashberg equations (28 atoms, 108 k-points, 4-point q-mesh, 2,048-point fine k- and q-mesh): 84 min on 60 vCPUs (Intel Xeon).", "Together these used 84 vCPU-hours."]}}